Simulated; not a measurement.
{"formula": "RbPrNb2O7", "space_group": "Imma", "property": "orbital make-up of the electronic states", "method": {"name": "r²SCAN, with Löwdin's projections of the states", "program": "our DFT code", "known_error": "In our tests on 61 crystals, our DFT code and VASP agreed within 0.05 eV on a centre and 1 point on a share nine times in ten, but another choice of orbitals often changes a share by 10 to 60% of itself, and typically moves a centre by 0.1 eV, or by 0.3 for an early metal's d and 0.7 for a metal's p."}, "notes": ["Our DFT code projects the states on free atoms' orbitals, made orthogonal by Löwdin's method, and our own script averages over energy, so counts and shares are approximate.", "A shell's centre is the mean energy of the middle 80% of its filled states, over all its element's atoms, and its marks are the means around their 10% and 90% points. Its count includes its share of the bonds, so a formally empty shell has one too.", "What a shell has below the lowest energy that is counted, as in the 2s bands of N, O and F, is left out, so its count can be short.", "Energies are from the valence-band top, and states are counted down to −12 eV, or −17 for Rb 4p. A shell may have gaps between its marks, so its centre is a mean and needn't be a level. Weight in a distant band can pull a mark far out, and the centre too.", "The shares of the highest filled and the lowest empty state are means over any states that are degenerate with them. Those within 0.3 eV can differ, since a flatter band nearby can outweigh that state.", "The rest of the states lies in shells that aren't named, such as most elements' outer s, or in no orbital, as between the atoms. Most metals' empty p shells aren't projected on, so their neighbours' counts and shares take in part of that weight.", "The d shell of Pr is wide enough to take in part of the neighbours' states, so its weight in the filled states can be too high.", "These states are calculated without spin–orbit coupling, which would split Rb 4p.", "The remaining notes are on the crystal's structure and ground state.", "Pr is calculated as trivalent, with its 4f electrons held in the core, so their moment and levels are left out. Its PAW file is pslibrary's, regenerated with an added f projector that was set by agreement with VASP.", "Pr's filled 4f level can really lie above the anions' bands, and narrow the gap greatly.", "The gap in r²SCAN is usually too narrow, unless a real 4f level lies inside it."], "values": {"filled_shells": {"Rb 4p": {"electrons_per_atom": 6.0, "centre_eV": -8.88, "lower_mark_eV": -9.1, "upper_mark_eV": -8.7}, "Pr 5d": {"electrons_per_atom": 1.2, "centre_eV": -2.5, "lower_mark_eV": -4.4, "upper_mark_eV": -0.5}, "Nb 4d": {"electrons_per_atom": 2.5, "centre_eV": -3.55, "lower_mark_eV": -4.9, "upper_mark_eV": -1.7}, "O 2p": {"electrons_per_atom": 4.9, "centre_eV": -2.1, "lower_mark_eV": -4.4, "upper_mark_eV": -0.4}}, "shares_within_0.3_eV_of_the_valence_band_top_percent": {"O 2p": 94, "Pr 5d": 2, "Nb 4d": 1, "the rest": 3}, "shares_within_0.3_eV_of_the_conduction_band_bottom_percent": {"Nb 4d": 93, "O 2p": 5, "Pr 5d": 1, "the rest": 1}, "shares_of_the_highest_filled_state_percent": {"O 2p": 95, "Pr 5d": 3, "the rest": 2}, "shares_of_the_lowest_empty_state_percent": {"Nb 4d": 95, "O 2p": 3, "Pr 5d": 2, "the rest": 1}}, "structure": {"cell": {"a": 5.463, "b": 22.111, "c": 5.523}, "sites": [["Rb", "4a", 0, 0, 0], ["Pr", "4e", 0, 0.25, 0.0108], ["Nb", "8h", 0, 0.1475, 0.5045], ["O", "4e", 0, 0.25, 0.4362], ["O", "8g", 0.25, 0.1556, 0.25], ["O", "8g", 0.25, 0.6766, 0.25], ["O", "8h", 0, 0.0685, 0.5545]], "relaxed_in": "r²SCAN", "starting_structure": "a calculated one from the Materials Project"}, "ground_state": {"method": "r²SCAN", "program": "our DFT code", "energy_above_hull_meV_per_atom": 25, "magnetic_order_without_4f_moments": "none"}, "notes_on_the_results": {"notes": ["The highest energy at which Rb 4p holds most of the states is −8.56 eV, and the next band begins 3.40 eV above that."]}, "run_times": {"this_property": ["Our DFT code, r²SCAN single point with density of states (22 atoms, 5×5×5 k-mesh, 11×11×11 k-mesh for the density of states): 71 s on 16 vCPUs (AMD EPYC)."]}}